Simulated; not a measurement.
{"formula": "RbAcSnS3", "space_group": "P2_1/m", "property": "effective masses", "method": {"name": "r²SCAN+rVV10 without spin–orbit coupling or phonons, as the bare bands' conductivity masses, averaged over each edge's carriers at 300 K", "program": "The DFT code and BoltzTraP2 26.3.1", "known_error": "In our tests against HSE06 with spin–orbit coupling, r²SCAN's mean masses were 8% off for the electrons of 12 semiconductors and 13% off for the holes of nine, which were mostly too light."}, "notes": ["A carrier's mass is the harmonic mean over directions.", "The distance to the next band is the least at one k-point, among the states within 0.1 eV of the edge.", "Spin–orbit coupling on its heavy atoms can change the masses markedly.", "Values are capped at 50 mₑ. A heavier mass is only rough, and the interpolation's noise can make it far too light.", "Coordinates of k are in the reciprocal axes of the conventional cell.", "The remaining notes are on the crystal's structure and ground state.", "The gap in r²SCAN+rVV10 is typically 20 to 30% too narrow, by our tests."], "caution": "The crystal's structure or ground state is in some doubt; see the notes after the results.", "values": {"electron_mass_mₑ": 0.55, "electron_masses_by_direction_mₑ": {"along b": 0.19, "at 4° from a": 3.8, "at 4° from the normal to the ab plane": 12}, "electron_density_of_states_mass_mₑ": 1.3, "effective_density_of_conduction_states_at_300_K_per_cm3": 3.9e+19, "conduction_bottom_at": "Γ", "distance_to_the_next_conduction_band_eV": 0.92, "hole_mass_mₑ": 1.3, "hole_masses_by_direction_mₑ": {"along b": 0.44, "at 6° from [101]": 15, "at 21° from a": "over 50"}, "hole_density_of_states_mass_mₑ": 6.9, "effective_density_of_valence_states_at_300_K_per_cm3": 4.6e+20, "valence_top_at": "near k = (0.09, 0.13, −0.04)", "distance_to_the_next_valence_band_eV": 0.7}, "structure": {"cell": {"a": 8.462, "b": 4.241, "c": 11.584, "beta": 103.88}, "sites": [["Rb", "2e", 0.2543, 0.25, 0.2817], ["Ac", "2e", 0.6661, 0.25, 0.1459], ["Sn", "2e", 0.1415, 0.25, 0.565], ["S", "2e", 0.079, 0.25, 0.7667], ["S", "2e", 0.5832, 0.25, 0.8842], ["S", "2e", 0.6622, 0.25, 0.4053]], "relaxed_in": "r²SCAN+rVV10", "starting_structure": "a calculated one from the Alexandria database"}, "ground_state": {"method": "r²SCAN+rVV10", "program": "dft", "energy_above_hull_meV_per_atom": 65, "magnetic_order": "none"}, "notes_on_the_results": {"notes": ["Holes, whose edge lies at a point near k = (0.09, 0.13, −0.04): 0.44 mₑ along b, 15.3 at 6° from [101] and 99 at 21° from a, with a harmonic mean of 1.27. Their density-of-states mass, with all bands and valleys, is 6.92 mₑ. At the edge's own wavevector, the next band lies 0.98 eV lower. Among the states within 0.1 eV of the edge, that vertical distance falls to about 0.70 eV.", "The remaining notes are on the crystal's structure and ground state.", "The crystal's strongest bonds, judged by their lengths, formed layers before its relaxation, and now form a three-dimensional network."]}, "run_times": {"this_property": ["r²SCAN+rVV10 single point with band energies, 6 runs (12 atoms, 24 k-points): from 23 s (bands at 44 k-points) to 51 s (bands at 320 k-points) on 16 vCPUs (Intel Xeon), summing to 3.8 min.", "r²SCAN+rVV10 single point with band energies (12 atoms, 24 k-points, bands at 1 k-point): 56 s on 4 vCPUs (Intel Xeon).", "BoltzTraP2, band interpolation and Boltzmann transport (12 atoms, 2 bands, 707 irreducible k-points): 16 s on 4 vCPUs (AMD EPYC).", "Together these used 66 vCPU-minutes."]}}